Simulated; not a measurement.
{"material": "Ru(0001) on BaF₂(110) (fluorite structure)", "family": "metal films on oxides and halides", "design": {"metal": "Ru(0001)", "substrate": "BaF2(110)"}, "interface": "Ru(0001) on BaF₂(110) (fluorite structure)", "metal_structure": "hcp", "model": "A clean film on a clean face, at 0 K. It is strained to a common cell with at least six of its atoms to a layer, and never to a smaller one or a multiple of that, even where the two lattices match, so it usually meets the face at many different sites. The work of adhesion is the work to part them, or twice the metal's surface energy if that is less. The contact angle follows from it by the Young–Dupré equation.", "method": "r²SCAN+rVV10 with PAW at 450 eV, in the DFT code. The learned potential PET-MAD searched for the face's reconstruction and the film's placing, and DFT relaxed the lowest that it found, with the ceramic's lower half held and the film's outer layers rigid. There is no dipole correction. Each material's crystal and surface energy, and an insulator's band edges, were calculated once beforehand, and aren't among this design's timed runs.", "check_against_measurements": {"summary": "The work of adhesion was compared with published wetting, mostly read at second hand (Harding 1970, Ogino 1973, Li 1992, Gladkikh 2015, and others). Nearly all is of liquid drops, whose works were divided by 0.78, the median ratio of the liquids' measured tensions to the calculated surface energies. On 46 pairs, changes were 0.73 J/m² off, against 0.84 for predicting none, but changes of substrate alone were no better than predicting none, and Fe, Co and Ni on silica came out about 1 J/m² too low. So the least change is supported only for a change of metal. A single contact angle, fitted to all pairs, does better, at 0.60. Pairs that reacted in the laboratory were left out, though some are allowed here, such as Ti on MgO. The angle was not scored, and the height and the barrier are unchecked. Three pairs that were found later, on Y₂O₃ and BaTiO₃, were missed by 0.4 to 0.6 J/m², and leave those figures nearly as they are. Only 16 of the listed crystals were compared, so the rest are unchecked, as are films of Sb, Bi and compounds.", "properties": {"work of adhesion": {"bar": "missed, with an error in a change of 0.73 J/m² where at most 0.45 was allowed, and 73% of signs right where 80% were needed", "least_change_taken_as_resolved": "0.8 J/m²"}}, "failed": {"a work of adhesion's change between two substrates": "an error in a change of 0.68 J/m², against a bar of 0.45 and 0.60 for predicting no change"}}, "known_limit": "The work to part is the strained film's, while the metal's surface energy is the unstrained one. The contact angle, the cap on the work of adhesion and any interface energy therefore mix the two, and may be biased where the strain changes the film's area by over 5%, as it does in this cell. The size of that bias wasn't calculated.", "work_of_adhesion_J_per_m2": 0.49, "work_to_part_J_per_m2": 0.49, "work_to_part_before_sides_relax_J_per_m2": 0.83, "work_to_part_by_PET_MAD_J_per_m2": 0.28, "given_back_as_sides_relax_J_per_m2": {"film": 0.04, "ceramic": 0.3}, "contact_angle_degrees": 148, "metal_surface_energy_J_per_m2": 3.24, "ceramic_surface_energy_mean_of_both_faces_J_per_m2": 0.6, "first_layer_above_highest_ceramic_atom_angstrom": 2.18, "first_layer_to_nearest_ceramic_atom": {"Ru–F": {"least_angstrom": 2.15, "mean_angstrom": 3.28, "film_atoms": 16, "film_atoms_near_the_least": 3, "near_means_within_angstrom": 0.35}, "Ru–Ba": {"least_angstrom": 3.21, "mean_angstrom": 3.82, "film_atoms": 16, "film_atoms_near_the_least": 4, "near_means_within_angstrom": 0.35}}, "in_the_top_angstrom_of_a_cell_of_the_bare_face": "2 F and 1 Ba", "area_angstrom2": 107.4, "film_principal_strains": [0.0612, 0.005], "angle_as_laid_between_film_shortest_in_plane_bond_and_face_shortest_repeat_degrees": 15.8, "k_mesh": [4, 2, 1], "electron_barrier_with_HSE06_edges_eV": 3.47, "ceramic_HSE06_gap_on_its_mesh_eV": 8.87, "barrier_range_over_the_middle_atoms_eV": 0.59, "barrier_definition": "The bulk's HSE06 conduction edge, lined up on the electrostatic potential at the slab's middle atoms, less the slab's r²SCAN+rVV10 Fermi level. The range is the span of those atoms' line-ups. That span is between single sites of a thin, relaxed slab, and isn't the mean's error. In 173 test designs the innermost atoms alone moved the mean by at most about 0.25 eV.", "bulk_HSE06_and_r2SCAN_edges_seconds_on_16_CPUs": 5, "structure_relaxed_by_PET_MAD": {"cell_angstrom": [[4.357, 6.162, 0.0], [-13.071, 6.162, 0.0], [0.0, 0.0, 26.889]], "elements": ["F", "F", "F", "F", "Ba", "Ba", "Ba", "Ba", "F", "F", "F", "F", "F", "F", "F", "F", "Ba", "Ba", "Ba", "Ba", "F", "F", "F", "F", "F", "F", "F", "F", "Ba", "Ba", "Ba", "Ba", "F", "F", "F", "F", "F", "F", "F", "F", "Ba", "Ba", "Ba", "Ba", "F", "F", "F", "F", "Ru", "Ru", "Ru", "Ru", "Ru", "Ru", "Ru", "Ru", "Ru", "Ru", "Ru", "Ru", "Ru", "Ru", "Ru", "Ru", "Ru", "Ru", "Ru", "Ru", "Ru", "Ru", "Ru", "Ru", "Ru", "Ru", "Ru", "Ru", "Ru", "Ru", "Ru", "Ru", "Ru", "Ru", "Ru", "Ru", "Ru", "Ru", "Ru", "Ru", "Ru", "Ru", "Ru", "Ru", "Ru", "Ru", "Ru", "Ru", "Ru", "Ru", "Ru", "Ru", "Ru", "Ru", "Ru", "Ru", "Ru", "Ru", "Ru", "Ru", "Ru", "Ru", "Ru", "Ru"], "positions_angstrom": [[-6.535, 7.587, 5.513], [-2.178, 7.587, 5.513], [-10.891, 7.587, 5.513], [-2.178, 1.425, 5.513], [-8.714, 6.162, 5.547], [-4.357, 6.162, 5.547], [4.356, 6.162, 5.547], [-0.001, 6.162, 5.547], [-6.533, 10.894, 5.5], [-6.533, 4.732, 5.5], [2.181, 4.732, 5.5], [-2.176, 4.732, 5.5], [-8.714, 10.783, 7.596], [-8.714, 4.621, 7.596], [-0.0, 4.621, 7.596], [-4.357, 4.621, 7.596], [-6.535, 9.242, 7.596], [-6.535, 3.081, 7.596], [2.178, 3.081, 7.596], [-2.178, 3.081, 7.596], [-8.714, 7.702, 7.596], [-4.357, 7.702, 7.596], [-0.0, 1.54, 7.596], [-0.0, 7.702, 7.596], [-6.478, 7.691, 9.78], [-2.069, 7.722, 9.906], [-10.952, 7.658, 9.745], [-2.288, 1.514, 9.867], [-8.713, 6.168, 9.808], [-4.322, 6.224, 9.814], [-0.034, 0.014, 9.769], [-0.017, 6.087, 9.813], [-6.643, 10.779, 9.87], [-6.4, 4.627, 9.896], [2.219, 4.605, 9.851], [-2.256, 4.584, 9.881], [-8.99, 10.522, 12.903], [-8.718, 4.562, 11.832], [-0.031, 4.488, 11.805], [-4.09, 4.533, 12.854], [-6.501, 9.217, 11.94], [-2.239, 9.307, 12.016], [2.092, 2.967, 11.924], [-2.105, 3.006, 12.013], [-8.708, 7.965, 11.63], [-4.324, 7.81, 11.849], [-0.032, 1.478, 11.869], [-0.09, 7.866, 12.819], [-0.99, 5.233, 15.113], [-1.756, 2.554, 15.16], [1.708, 5.988, 15.115], [-2.93, 7.175, 15.122], [-3.761, 4.508, 15.006], [-0.184, 7.911, 15.0], [-5.637, 6.451, 15.111], [-6.527, 3.679, 15.17], [-7.569, 8.266, 15.137], [-8.336, 5.629, 15.11], [-4.822, 9.093, 15.142], [-9.34, 10.334, 15.003], [-10.289, 7.512, 15.13], [-6.656, 11.052, 15.141], [-12.204, 9.482, 15.136], [-12.971, 6.848, 15.118], [-1.32, 6.835, 17.108], [-2.197, 4.134, 17.117], [1.343, 7.571, 17.115], [-3.273, 8.708, 17.168], [-4.077, 6.015, 17.122], [-4.851, 3.336, 17.086], [-5.988, 7.958, 17.147], [-6.778, 5.289, 17.149], [-7.899, 9.899, 17.122], [-8.713, 7.18, 17.15], [-5.14, 10.673, 17.157], [-9.79, 11.804, 17.111], [-10.56, 9.163, 17.099], [-11.435, 6.424, 17.157], [0.563, 4.892, 17.153], [-13.318, 8.354, 17.173], [-0.993, 5.256, 19.261], [-1.81, 2.56, 19.261], [1.73, 6.026, 19.261], [-2.899, 7.181, 19.261], [-3.716, 4.485, 19.261], [-0.176, 7.951, 19.261], [-5.622, 6.411, 19.261], [-6.439, 3.715, 19.261], [-7.528, 8.336, 19.261], [-8.345, 5.641, 19.261], [-4.805, 9.106, 19.261], [-9.434, 10.262, 19.261], [-10.251, 7.566, 19.261], [-6.712, 11.032, 19.261], [-12.158, 9.492, 19.261], [-12.974, 6.796, 19.261], [-1.356, 6.796, 21.389], [-2.173, 4.1, 21.389], [1.367, 7.566, 21.389], [-3.262, 8.721, 21.389], [-4.079, 6.026, 21.389], [-4.896, 3.33, 21.389], [-5.985, 7.951, 21.389], [-6.802, 5.256, 21.389], [-7.892, 9.877, 21.389], [-8.708, 7.181, 21.389], [-5.168, 10.647, 21.389], [-9.798, 11.802, 21.389], [-10.614, 9.106, 21.389], [-11.431, 6.411, 21.389], [0.55, 4.87, 21.389], [-13.338, 8.336, 21.389]]}, "structure_relaxed_by_DFT": {"cell_angstrom": [[4.357, 6.162, 0.0], [-13.071, 6.162, 0.0], [0.0, 0.0, 26.889]], "elements": ["F", "F", "F", "F", "Ba", "Ba", "Ba", "Ba", "F", "F", "F", "F", "F", "F", "F", "F", "Ba", "Ba", "Ba", "Ba", "F", "F", "F", "F", "F", "F", "F", "F", "Ba", "Ba", "Ba", "Ba", "F", "F", "F", "F", "F", "F", "F", "F", "Ba", "Ba", "Ba", "Ba", "F", "F", "F", "F", "Ru", "Ru", "Ru", "Ru", "Ru", "Ru", "Ru", "Ru", "Ru", "Ru", "Ru", "Ru", "Ru", "Ru", "Ru", "Ru", "Ru", "Ru", "Ru", "Ru", "Ru", "Ru", "Ru", "Ru", "Ru", "Ru", "Ru", "Ru", "Ru", "Ru", "Ru", "Ru", "Ru", "Ru", "Ru", "Ru", "Ru", "Ru", "Ru", "Ru", "Ru", "Ru", "Ru", "Ru", "Ru", "Ru", "Ru", "Ru", "Ru", "Ru", "Ru", "Ru", "Ru", "Ru", "Ru", "Ru", "Ru", "Ru", "Ru", "Ru", "Ru", "Ru", "Ru", "Ru"], "positions_angstrom": [[-6.535, 7.587, 5.513], [-2.178, 7.587, 5.513], [-10.891, 7.587, 5.513], [-2.178, 1.425, 5.513], [-8.714, 6.162, 5.547], [-4.357, 6.162, 5.547], [4.356, 6.162, 5.547], [-0.001, 6.162, 5.547], [-6.533, 10.894, 5.5], [-6.533, 4.732, 5.5], [2.181, 4.732, 5.5], [-2.176, 4.732, 5.5], [-8.714, 10.783, 7.596], [-8.714, 4.621, 7.596], [0.0, 4.621, 7.596], [-4.357, 4.621, 7.596], [-6.535, 9.242, 7.596], [-6.535, 3.081, 7.596], [2.178, 3.081, 7.596], [-2.178, 3.081, 7.596], [-8.714, 7.702, 7.596], [-4.357, 7.702, 7.596], [0.0, 1.54, 7.596], [0.0, 7.702, 7.596], [-6.477, 7.679, 9.756], [-2.066, 7.719, 9.877], [-10.963, 7.648, 9.726], [-2.307, 1.515, 9.843], [-8.714, 6.168, 9.81], [-4.323, 6.224, 9.824], [-0.046, 0.011, 9.776], [-0.025, 6.078, 9.832], [-6.656, 10.784, 9.848], [-6.39, 4.619, 9.872], [2.208, 4.598, 9.842], [-2.271, 4.577, 9.862], [-9.004, 10.512, 12.924], [-8.712, 4.526, 11.761], [-0.058, 4.475, 11.79], [-4.108, 4.53, 12.856], [-6.505, 9.222, 11.911], [-2.226, 9.293, 11.992], [2.074, 2.959, 11.915], [-2.145, 3.001, 11.999], [-8.719, 8.023, 11.537], [-4.323, 7.809, 11.823], [-0.062, 1.485, 11.831], [-0.099, 7.862, 12.796], [-0.968, 5.234, 15.099], [-1.737, 2.56, 15.148], [1.719, 6.015, 15.112], [-2.924, 7.192, 15.114], [-3.771, 4.496, 15.034], [-0.194, 7.926, 15.018], [-5.632, 6.458, 15.112], [-6.513, 3.702, 15.154], [-7.556, 8.267, 15.135], [-8.323, 5.659, 15.095], [-4.807, 9.097, 15.133], [-9.342, 10.317, 15.041], [-10.271, 7.51, 15.121], [-6.655, 11.07, 15.128], [-12.2, 9.478, 15.132], [-12.975, 6.826, 15.111], [-1.336, 6.817, 17.098], [-2.17, 4.133, 17.095], [1.364, 7.576, 17.101], [-3.248, 8.727, 17.133], [-4.054, 6.036, 17.107], [-4.868, 3.335, 17.089], [-5.983, 7.961, 17.116], [-6.781, 5.28, 17.126], [-7.871, 9.901, 17.113], [-8.71, 7.186, 17.137], [-5.148, 10.669, 17.119], [-9.79, 11.811, 17.102], [-10.576, 9.138, 17.095], [-11.414, 6.435, 17.135], [0.564, 4.891, 17.125], [-13.312, 8.35, 17.131], [-0.992, 5.257, 19.194], [-1.809, 2.561, 19.194], [1.731, 6.027, 19.194], [-2.898, 7.182, 19.194], [-3.715, 4.486, 19.194], [-0.175, 7.952, 19.194], [-5.621, 6.412, 19.194], [-6.438, 3.716, 19.194], [-7.528, 8.337, 19.194], [-8.344, 5.642, 19.194], [-4.804, 9.108, 19.194], [-9.434, 10.263, 19.194], [-10.25, 7.567, 19.194], [-6.711, 11.033, 19.194], [-12.157, 9.493, 19.194], [-12.974, 6.797, 19.194], [-1.355, 6.797, 21.322], [-2.172, 4.101, 21.322], [1.368, 7.567, 21.322], [-3.261, 8.722, 21.322], [-4.078, 6.027, 21.322], [-4.895, 3.331, 21.322], [-5.984, 7.952, 21.322], [-6.801, 5.257, 21.322], [-7.891, 9.878, 21.322], [-8.708, 7.182, 21.322], [-5.168, 10.648, 21.322], [-9.797, 11.803, 21.322], [-10.614, 9.108, 21.322], [-11.43, 6.412, 21.322], [0.551, 4.872, 21.322], [-13.337, 8.337, 21.322]]}, "notes_on_the_results": {"warnings": ["The ceramic's top, from which the height is taken, is at its highest F, and 1.00 Å above the bare face's. Of the atoms in its outer 1 Å, 3 of 8 F have risen by 0.88 to 1.01 Å, 2 of 4 Ba have risen by 0.14 to 0.15 Å and 3 of 8 F have sunk by 0.12 to 0.39 Å. The rest have kept their heights within 0.1 Å."]}, "run_times": ["search of a film's placings with PET-MAD (112 atoms): 112 s on 16 vCPUs (AMD EPYC).", "r²SCAN+rVV10 relaxation of a slab, 5 runs (48 to 112 atoms): 44 to 1,141 s each on 16 vCPUs (AMD EPYC, Intel Xeon).", "r²SCAN+rVV10 levels of a slab (112 atoms): 213 s on 16 vCPUs (AMD EPYC)."]}